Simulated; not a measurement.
{"formula": "ZrTi2Ni3PdAs4", "space_group": "Pm", "property": "orbital make-up of the electronic states", "method": {"name": "r²SCAN, with Löwdin's projections of the states", "program": "our DFT code", "known_error": "In our tests on 61 crystals, our DFT code and VASP agreed within 0.05 eV on a centre and 1 point on a share nine times in ten, but another choice of orbitals often changes a share by 10 to 60% of itself, and typically moves a centre by 0.1 eV, or by 0.3 for an early metal's d and 0.7 for a metal's p."}, "notes": ["Our DFT code projects the states on free atoms' orbitals, made orthogonal by Löwdin's method, and our own script averages over energy, so counts and shares are approximate.", "A shell's centre is the mean energy of the middle 80% of its filled states, over all its element's atoms, and its marks are the means around their 10% and 90% points. Its count includes its share of the bonds, so a formally empty shell has one too.", "Energies are from the Fermi level, and states are counted down to −12 eV, or −17 for Zr 4d, Ti 3d, As 4s and As 4p. A shell may have gaps between its marks, so its centre is a mean and needn't be a level. Weight in a distant band can pull a mark far out, and the centre too.", "Densities of states are of both spins, and are converged to about 5%, except beside narrow peaks and in dips. Those at the Fermi level are averaged over about 0.1 eV, so beside a steep edge they take in its tail.", "The rest of the states lies in shells that aren't named, such as most elements' outer s, or in no orbital, as between the atoms. Most metals' empty p shells aren't projected on, so their neighbours' counts and shares take in part of that weight."], "values": {"filled_shells": {"Zr 4d": {"electrons_per_atom": 3.2, "centre_eV": -3.15, "lower_mark_eV": null, "upper_mark_eV": -0.8}, "Ti 3d": {"electrons_per_atom": 2.9, "centre_eV": -2.28, "lower_mark_eV": -6.2, "upper_mark_eV": -0.6}, "Ni 3d": {"electrons_per_atom": 8.9, "centre_eV": -2.32, "lower_mark_eV": -4.2, "upper_mark_eV": -1.0}, "Pd 4d": {"electrons_per_atom": 9.1, "centre_eV": -4.15, "lower_mark_eV": -5.9, "upper_mark_eV": -2.0}, "As 4s": {"electrons_per_atom": 1.6, "centre_eV": -12.25, "lower_mark_eV": -13.1, "upper_mark_eV": -8.1}, "As 4p": {"electrons_per_atom": 3.8, "centre_eV": -4.41, "lower_mark_eV": -6.5, "upper_mark_eV": -1.4}}, "states_at_the_fermi_level_per_eV_per_atom": 0.2, "mean_states_per_eV_per_atom_in_ranges_from_the_fermi_level": {"−1.5 to 0 eV": 0.65, "−0.3 to 0 eV": 0.18, "0 to 0.3 eV": 0.58, "0 to 1.5 eV": 0.72}, "shares_at_the_fermi_level_percent": {"Ti 3d": 42, "Ni 3d": 26, "As 4p": 13, "Zr 4d": 11, "Pd 4d": 4, "As 4s": 1, "the rest": 4}, "states_at_the_fermi_level_per_eV_per_atom_of_its_element": {"Zr 4d": 0.24, "Ti 3d": 0.45, "Ni 3d": 0.19, "Pd 4d": 0.077, "As 4s": 0.005, "As 4p": 0.072}}, "structure": {"cell": {"a": 6.279, "b": 3.776, "c": 7.197, "beta": 90.84}, "sites": [["Zr", "1a", 0, 0, 0], ["Ti", "1b", 0.0677, 0.5, 0.6201], ["Ti", "1b", 0.5585, 0.5, 0.4876], ["Ni", "1a", 0.9011, 0, 0.3689], ["Ni", "1b", 0.1519, 0.5, 0.2589], ["Ni", "1b", 0.6805, 0.5, 0.8669], ["Pd", "1a", 0.3875, 0, 0.748], ["As", "1a", 0.2845, 0, 0.4078], ["As", "1a", 0.7822, 0, 0.674], ["As", "1b", 0.3025, 0.5, 0.9537], ["As", "1b", 0.7612, 0.5, 0.1924]], "relaxed_in": "r²SCAN", "starting_structure": "a calculated one from the Open Quantum Materials Database"}, "ground_state": {"method": "r²SCAN", "program": "our DFT code", "energy_above_hull_meV_per_atom": 32, "magnetic_order": "none"}, "notes_on_the_results": {"notes": ["Part of Zr 4d lies far down, among the s bands, which pull its lower mark down to −8.1 eV, so that isn't given as a value.", "Within 1.5 eV of the Fermi level the density of states, per eV and atom and averaged over about 0.1 eV, is highest (1.07) at −0.70 eV. Within 1.5 eV of the Fermi level it is lowest (0.17) at −0.05 eV."]}, "run_times": {"this_property": ["Our DFT code, r²SCAN single point with density of states (11 atoms, 300 k-points, 1,683-point k-mesh for the density of states): 48 s on 16 vCPUs (AMD EPYC)."]}}